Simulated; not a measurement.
{"formula": "Cs2Pd2Au", "space_group": "R-3m", "property": "orbital make-up of the electronic states", "method": {"name": "r²SCAN+rVV10, with Löwdin's projections of the states", "program": "our DFT code", "known_error": "In our tests on 61 crystals, our DFT code and VASP agreed within 0.05 eV on a centre and 1 point on a share nine times in ten, but another choice of orbitals often changes a share by 10 to 60% of itself, and typically moves a centre by 0.1 eV, or by 0.3 for an early metal's d and 0.7 for a metal's p."}, "notes": ["Our DFT code projects the states on free atoms' orbitals, made orthogonal by Löwdin's method, and our own script averages over energy, so counts and shares are approximate.", "A shell's centre is the mean energy of the middle 80% of its filled states, over all its element's atoms, and its marks are the means around their 10% and 90% points. Its count includes its share of the bonds, so a formally empty shell has one too.", "Energies are from the Fermi level, and states are counted down to −12 eV, or −17 for Cs 5p. A shell may have gaps between its marks, so its centre is a mean and needn't be a level. Weight in a distant band can pull a mark far out, and the centre too.", "Densities of states are of both spins, and are converged to about 5%, except beside narrow peaks and in dips. Those at the Fermi level are averaged over about 0.1 eV, so beside a steep edge they take in its tail.", "The empty d shell of Cs isn't projected on, though those of Ca, Sr and Ba are. So the other atoms' figures take in part of that weight, and can read up to about a fifth higher than they would beside one of those three.", "These states are calculated without spin–orbit coupling, which would split Au 5d and Cs 5p."], "caution": "Some of these results are doubtful; see the notes after them.", "values": {"filled_shells": {"Cs 5p": {"electrons_per_atom": 6.0, "centre_eV": -10.33, "lower_mark_eV": -10.5, "upper_mark_eV": -10.2}, "Pd 4d": {"electrons_per_atom": 9.5, "centre_eV": -2.2, "lower_mark_eV": -4.4, "upper_mark_eV": -1.0}, "Au 5d": {"electrons_per_atom": 9.7, "centre_eV": -4.07, "lower_mark_eV": -5.3, "upper_mark_eV": -1.8}}, "states_at_the_fermi_level_per_eV_per_atom": 0.52, "mean_states_per_eV_per_atom_in_ranges_from_the_fermi_level": {"−1.5 to 0 eV": 0.84, "−0.3 to 0 eV": 0.52, "0 to 0.3 eV": 0.5, "0 to 1.5 eV": 0.51}, "shares_at_the_fermi_level_percent": {"Pd 4d": 37, "Au 5d": 8, "the rest": 55}, "states_at_the_fermi_level_per_eV_per_atom_of_its_element": {"Pd 4d": 0.48, "Au 5d": 0.21}}, "structure": {"cell": {"a": 4.651, "c": 32}, "sites": [["Cs", "6c", 0, 0, 0.4209], ["Pd", "6c", 0, 0, 0.3255], ["Au", "3a", 0, 0, 0]], "relaxed_in": "r²SCAN+rVV10", "starting_structure": "a calculated one from the Alexandria database"}, "ground_state": {"method": "r²SCAN+rVV10", "program": "our DFT code", "energy_above_hull_meV_per_atom": 1, "magnetic_order": "ferromagnetic", "kind_of_order_is_decided_in_this_method": false}, "notes_on_the_results": {"notes": ["Within 1.5 eV of the Fermi level the density of states, per eV and atom and averaged over about 0.1 eV, is highest (2.04) at the lower end of that range. Within 1.5 eV of the Fermi level it is lowest (0.35) at +0.40 eV.", "The rest of the states lies in shells that aren't named, such as most elements' outer s, or in no orbital, as between the atoms. At the Fermi level it is so large that the named shells are a poor description. Most metals' empty p shells aren't projected on, so their neighbours' counts and shares take in part of that weight.", "The remaining notes are on the crystal's structure and ground state.", "The magnetic order is undecided, since the lowest states are too close to rank with confidence. DFT often gives a metal weak moments that the real one lacks, so this one's may not be real."]}, "run_times": {"this_property": ["Our DFT code, r²SCAN+rVV10 single point with density of states (5 atoms, 9×9×9 k-mesh, 17×17×17 k-mesh for the density of states, spin-polarised): 36 s on 16 vCPUs (AMD EPYC)."]}}